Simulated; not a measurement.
{"formula": "KLiRuBr6", "space_group": "P312", "property": "magnetic ground state among collinear orders", "method": {"name": "r²SCAN+rVV10", "program": "dft", "known_error": "On insulators without a U in our tests, it told rightly whether a magnet has a net moment or is an antiferromagnet in 124 of 135, missed measured ordered moments by 0.4 μB on average, and gave an order to 9 of 22 that really have none. Its competing phases and elements may have used any of our builds. Put on one zero, their energies agreed within 0.13 meV per atom in nine of ten, but about one magnetic run in fifty ended in another state."}, "notes": ["The moments are spins alone, and a site's is that within a sphere whose radius is about 0.4 of its atom's shortest bond. That holds only a third to three quarters of a 4d or 5d ion's spin.", "Without a U, the gap in r²SCAN+rVV10 of a compound with moments on an open d shell can be several times too narrow."], "caution": "Some of these results are doubtful; see the notes after them.", "structure": {"cell": {"a": 6.706, "c": 7.002}, "sites": [["K", "1a", 0, 0, 0], ["Li", "1d", "1/3", "2/3", 0.5], ["Ru", "1f", "2/3", "1/3", 0.5], ["Br", "6l", 0.3775, 0.0196, 0.707]], "relaxed_in": "r²SCAN+rVV10", "starting_structure": "a calculated one from the Alexandria database"}, "values": {"magnetic_order": "antiferromagnetic", "kind_of_order_is_decided_in_this_method": true, "net_moment_μB_per_formula_unit": 0.0, "site_moments_μB": {"Ru": [1.37, -1.37], "Br": [0.04, -0.04]}, "list_of_orders": [{"order": "spins opposed in none of the Ru–Ru pairs at 6.70 Å and all at 7.03 Å", "energy_meV_per_magnetic_atom": -1.0}, {"order": "parallel spins", "energy_meV_per_magnetic_atom": 0}, {"order": "the ground state's order (spins opposed in 2/3 of the Ru–Ru pairs at 6.70 Å and none at 7.03 Å)", "energy_meV_per_magnetic_atom": 2.8}, {"order": "spins opposed in 2/3 of the Ru–Ru pairs at 6.70 Å and all at 7.03 Å", "energy_meV_per_magnetic_atom": 2.9}]}, "ground_state": {"method": "r²SCAN+rVV10", "program": "dft", "energy_above_hull_meV_per_atom": 51}, "notes_on_the_results": {"notes": ["By their coarse meshes of k-points, the list's energies can be several meV off.", "Spins are opposed in 2/3 of the Ru–Ru pairs at 6.71 Å and in none at 7.00 Å. The spins form alternating (100) layers, 5.8 Å apart. With its spins parallel, the net moment is 2.00 μB per formula unit, which counts the spin outside the spheres too.", "This is the lowest state found from six collinear starts. The list's distances and energies, per Ru, are from rougher runs with fewer k-points, on the structure to which parallel spins first relaxed. With the two compared states relaxed and with the full k-points, this state lies 3.9 meV per Ru below parallel spins. The order that is lowest in the list ends 5.7 meV per Ru above this one. It seems to lack the change of structure that this one has. So that difference may be no coupling of the spins, and the pattern of the opposed spins is in doubt. The list leaves out the state without moments, which lies at +560.", "Parallel spins gain 2.8 meV per Ru when they are relaxed from this order's own structure. The comparison of the orders is with that state, on a finer k-mesh than the other final runs', on whose own mesh it lies 3.9 meV per Ru above this one.", "In its magnetic order, a distortion strains the crystal by up to 1.3% and shifts atoms by up to 0.08 Å, which is averaged out in the structure that is given.", "The ground state leaves out spin–orbit coupling, which is strong on Ru, and can change or remove the moments, and with them the order and any gap."]}}